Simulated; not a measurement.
{"formula": "Mg3Rh3In", "space_group": "R-3m", "property": "Bader charges", "method": {"name": "r²SCAN, with Bader's analysis of the density", "program": "our DFT code", "known_error": "In our tests on over 100 crystals, our DFT code's and VASP's mean charges of an element differed by 0.01 e in the median, and by about 0.3 e at most, in perchlorates, where our DFT code's match a calculation with all the electrons."}, "notes": ["A Bader charge is not an oxidation state: in a salt it's usually smaller, and in an alloy it also counts how the atoms share the space.", "Our own script averages the atoms' charges, and gives any maximum of the density on a bond between two like atoms of a non-metal or metalloid to those atoms.", "Electrons between the atoms, as in an electride, count as an atom's unless the density has a maximum there."], "values": {"mean_charges_e": {"Mg": 1.55, "Rh": -1.65, "In": 0.3}, "mean_basin_volumes_Å3": {"Mg": 6.1, "Rh": 27.3, "In": 19.8}}, "structure": {"cell": {"a": 8.804, "c": 5.364}, "sites": [["Mg", "9d", 0.5, 0, 0.5], ["Rh", "9e", 0.5, 0, 0], ["In", "3b", 0, 0, 0.5]], "relaxed_in": "r²SCAN", "starting_structure": "a calculated one from the Alexandria database"}, "ground_state": {"method": "r²SCAN", "program": "our DFT code", "energy_above_hull_meV_per_atom": 8, "magnetic_order": "none"}, "run_times": {"this_property": ["Our DFT code, r²SCAN single point with Bader charges (7 atoms, 9×9×9 k-mesh): 17 s on 4 vCPUs (AMD EPYC)."]}}